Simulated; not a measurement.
{"material": "amorphous SiO₂/largely crystalline HfO₂ with an oxide layer of 75% Nd and 25% Dy", "family": "dipole layers between amorphous silica and largely crystalline hafnia", "design": {"dopant": "Dy", "codopant": "Nd", "share": 75}, "added_cations_1e14_per_cm2": {"Dy": 1.81, "Nd": 5.44}, "method": "Learned potentials made this structure. NEP89 quenched the two films, and PET-MAD relaxed them, and then, with every mass set to 25 u, melted the middle of the stack at 5000 K, held it at 3200 K for 4.5 ps, cooled it to 1400 K in 9 ps and then to 100 K, and relaxed it. r²SCAN in our DFT code at 500 eV (PAW, Γ point, dipole correction) then relaxed it for up to 12 steps, towards 0.12 eV/Å. Atoms tagged 0 stayed where the potentials put them, and those tagged 2 moved as one body. The undoped stacks' and crystalline oxides' values were calculated beforehand in our DFT code, with the same PAW files. A threshold shift is the vacuum step of a blank, which is the same stack with a layer of HfO₂, less this stack's. The learned potential is poor for open 4f shells, so it melted Y in place of Dy, and only the DFT relaxation tells the two apart. There Dy is trivalent, with its 4f electrons held in the core, so their levels are left out of the gap. The learned potential is poor for open 4f shells, so it melted La in place of Nd, and only the DFT relaxation tells the two apart. There Nd is trivalent, with its 4f electrons held in the core, so their levels are left out of the gap.", "check_against_measurements": "This method missed its check: for six elements, differences between mean shifts were 0.32 V off, where 0.25 was allowed and predicting no change gives 0.44. That supports a large change's direction, and not its size. The other quantities are unchecked. Measured with Dy alone, in other stacks: about −0.25 V from a 1 nm cap, of which an unknown share reached the interface (Van Elshocht et al., Journal of Vacuum Science and Technology B 27, 209, 2009). No measured shift was compared for Nd.", "limits": "There is no silicon channel, gate metal or fixed charge, and the layer was put at the interface by hand. The potentials have no explicit long-range electrostatics. PET-MAD's energies favour large dipoles more than r²SCAN's do, so it probably exaggerates differences between layers. The slab's free faces can set its gap. The melt's height is fixed by an assumed volume for each oxide, which the added thickness mostly repeats.", "note": "This is one small glass. Its step scatters from glass to glass by 0.6 to 1.2 V, depending on the layer, so only the mean of many is a prediction. A state's shares are as our DFT code divides it among the atoms, and another division would give other shares.", "caution": "Some of these results are doubtful; see the notes after them.", "zero_of_the_shifts": "The blank only adds HfO₂ to HfO₂, which should shift nothing, yet its vacuum step lies 0.26 ± 0.05 V from that of the stack with no layer, for an unknown cause. So the zero of these shifts is unsure by about that much, and those from the blank were mostly more negative than the measured ones.", "threshold_shift_of_all_cells_V": {"mean": -0.584, "standard_error": 0.072, "cells": 128, "mean_from_the_stack_with_no_layer": -0.319}, "r2SCAN": {"vacuum_step_hafnia_less_silica_eV": 0.278, "slab_gap_eV": 3.658, "highest_filled_state_shares": {"Si": 0.0, "O": 0.94, "Hf": 0.06, "Nd": 0.0, "Dy": 0.0}, "lowest_empty_state_shares": {"Si": 0.03, "O": 0.52, "Hf": 0.42, "Nd": 0.02, "Dy": 0.01}, "threshold_shift_V": -1.438, "largest_force_left_eV_per_angstrom": 0.263, "dopants": {"Dy": {"effective_coordination_number": 6.02, "oxygen_bond_angstrom": 2.289, "share_of_its_oxygens_on_Si": 0.36, "share_of_its_oxygens_on_Hf": 0.55}, "Nd": {"effective_coordination_number": 5.49, "oxygen_bond_angstrom": 2.381, "share_of_its_oxygens_on_Si": 0.3, "share_of_its_oxygens_on_Hf": 0.8}}, "Si_O_Si_bridges": 44, "oxygens_on_one_Si": 8, "O_O_bonds": 0}, "structure_from_the_learned_potentials": {"cell_angstrom": [10.5, 10.5, 30.0], "elements": "Si Si O O Si O Si O Si Si O O O O O O Si O O Si O O Si O O O O O Si O O O O Si O O Si Si O O Si O Si Si O O Si Si O O O O O O Si O O O O O O O Si O O Si O Si Si O O Si O O O O O O Hf O Hf O O O Hf O O O O O O O Hf O O Hf O O O Hf O Hf Hf Hf Hf O Hf O Hf Hf O Hf O O O O O Hf O O Hf Hf O O Hf Hf O O O O O O O O O Hf Hf O O O Hf O Hf Hf O O O Nd Nd O O O Nd O O O O O Nd Dy Nd Dy O Nd", "tags": "01010000111000011101111001001111111001100001110001010110001110011110111022211112211121111122122211112122122121122121211221212111121112221121111211111111111111111111", "positions_angstrom": [[4.026, 0.804, 6.4], [8.28, 3.018, 12.382], [7.85, 9.579, 5.553], [7.433, 3.877, 13.483], [6.425, 9.243, 6.311], [7.815, 1.216, 8.767], [9.622, 6.257, 6.229], [5.628, 2.714, 9.047], [5.203, 6.906, 11.718], [2.75, 2.614, 10.826], [1.225, 5.589, 11.987], [0.784, 2.546, 5.709], [5.471, 4.987, 5.76], [0.204, 5.222, 5.528], [9.85, 6.064, 7.847], [8.179, 6.776, 9.89], [6.832, 1.983, 9.906], [1.94, 9.887, 9.748], [6.724, 6.075, 7.821], [6.674, 6.413, 9.411], [10.365, 4.458, 10.003], [3.692, 3.853, 10.445], [0.4, 4.251, 11.524], [9.876, 7.841, 5.882], [8.093, 5.905, 5.719], [5.769, 7.497, 10.292], [2.8, 4.302, 5.648], [1.184, 4.244, 7.721], [6.549, 5.2, 13.753], [6.033, 1.078, 11.04], [1.677, 6.193, 9.471], [2.207, 2.003, 9.462], [8.421, 1.534, 12.946], [4.817, 4.067, 9.295], [5.913, 5.066, 9.886], [3.598, 0.368, 7.933], [8.024, 10.09, 8.677], [2.174, 6.497, 10.997], [6.214, 5.784, 12.289], [4.524, 2.376, 6.243], [1.084, 0.961, 6.012], [5.212, 10.276, 5.927], [9.383, 9.387, 6.123], [8.829, 8.066, 10.662], [9.672, 3.877, 12.451], [3.519, 1.53, 11.736], [1.238, 4.073, 6.109], [2.177, 0.593, 8.722], [4.113, 4.438, 7.9], [8.761, 0.575, 17.369], [6.049, 7.687, 5.912], [3.725, 6.293, 11.405], [2.629, 0.649, 5.531], [8.117, 9.469, 10.152], [5.041, 1.235, 12.337], [6.734, 9.429, 7.913], [9.28, 9.691, 7.728], [1.032, 0.646, 7.599], [7.728, 2.993, 10.83], [1.458, 3.033, 11.684], [1.968, 8.009, 11.58], [10.432, 10.447, 5.43], [4.257, 4.004, 6.343], [8.789, 8.019, 12.234], [7.336, 6.296, 14.702], [1.038, 9.172, 10.878], [0.634, 10.164, 12.066], [0.467, 5.274, 8.741], [5.566, 9.212, 13.901], [10.371, 8.303, 10.153], [5.116, 7.919, 12.981], [6.55, 6.152, 6.226], [5.364, 9.747, 23.758], [7.83, 8.328, 22.415], [2.814, 9.87, 23.871], [8.928, 3.053, 16.059], [1.328, 4.869, 18.108], [8.922, 9.534, 19.579], [7.802, 3.866, 17.545], [10.337, 9.898, 23.914], [9.666, 1.324, 23.561], [2.417, 3.047, 14.555], [0.066, 8.119, 21.871], [2.245, 9.614, 15.783], [9.432, 4.661, 23.428], [1.036, 9.887, 20.248], [3.488, 3.658, 17.026], [6.632, 2.849, 19.276], [6.261, 3.002, 16.295], [0.103, 4.765, 21.758], [2.925, 6.528, 23.799], [7.854, 4.476, 22.244], [5.357, 1.329, 19.488], [0.429, 2.987, 23.708], [8.298, 6.353, 23.889], [6.585, 9.932, 22.188], [10.284, 8.445, 14.745], [2.961, 6.566, 16.27], [5.323, 4.748, 21.817], [9.066, 6.864, 15.63], [5.393, 1.272, 21.952], [2.335, 6.764, 18.172], [4.069, 8.21, 23.309], [1.758, 2.983, 22.182], [7.574, 9.589, 18.106], [2.581, 8.237, 21.895], [1.47, 9.934, 22.265], [0.786, 8.062, 17.9], [4.12, 1.024, 23.562], [10.408, 8.191, 19.747], [1.418, 6.599, 20.094], [9.491, 8.003, 23.466], [0.238, 6.413, 23.77], [5.206, 8.327, 21.645], [2.659, 4.775, 21.954], [1.28, 3.03, 20.13], [5.646, 1.714, 24.57], [4.376, 3.094, 15.325], [9.331, 6.494, 19.784], [8.516, 2.933, 24.27], [6.795, 6.302, 22.371], [10.462, 4.91, 19.674], [7.904, 0.843, 22.84], [6.449, 6.427, 20.364], [4.188, 4.911, 23.463], [3.964, 10.107, 16.862], [6.333, 7.982, 18.089], [3.6, 0.928, 18.5], [4.096, 6.119, 19.182], [3.345, 2.988, 23.632], [0.049, 1.24, 21.868], [4.129, 3.048, 19.855], [1.06, 1.705, 17.622], [5.417, 6.74, 23.746], [2.599, 1.119, 22.04], [1.552, 6.438, 22.201], [5.454, 4.623, 19.748], [6.264, 10.022, 20.089], [5.877, 4.266, 24.25], [3.685, 8.482, 18.279], [2.568, 2.738, 18.514], [5.933, 0.301, 17.661], [5.158, 7.869, 19.651], [6.706, 2.781, 23.33], [6.27, 5.122, 17.957], [8.631, 8.495, 16.748], [4.032, 1.124, 15.595], [5.342, 6.565, 16.44], [10.09, 1.262, 19.467], [4.671, 10.326, 13.077], [0.268, 5.896, 15.038], [10.435, 0.685, 14.745], [0.575, 3.775, 15.967], [5.365, 2.274, 13.494], [4.983, 8.892, 15.402], [8.895, 5.51, 17.033], [5.164, 4.942, 14.575], [9.238, 3.497, 18.982], [2.096, 0.878, 13.971], [0.072, 9.906, 16.491], [1.824, 7.413, 14.466], [9.238, 9.907, 13.242], [7.081, 9.714, 14.026], [7.525, 1.462, 15.287]]}, "structure_after_r2SCAN": {"cell_angstrom": [10.5, 10.5, 30.0], "elements": "Si Si O O Si O Si O Si Si O O O O O O Si O O Si O O Si O O O O O Si O O O O Si O O Si Si O O Si O Si Si O O Si Si O O O O O O Si O O O O O O O Si O O Si O Si Si O O Si O O O O O O Hf O Hf O O O Hf O O O O O O O Hf O O Hf O O O Hf O Hf Hf Hf Hf O Hf O Hf Hf O Hf O O O O O Hf O O Hf Hf O O Hf Hf O O O O O O O O O Hf Hf O O O Hf O Hf Hf O O O Nd Nd O O O Nd O O O O O Nd Dy Nd Dy O Nd", "tags": "01010000111000011101111001001111111001100001110001010110001110011110111022211112211121111122122211112122122121122121211221212111121112221121111211111111111111111111", "positions_angstrom": [[4.026, 0.804, 6.4], [8.153, 3.048, 12.35], [7.85, 9.579, 5.553], [7.301, 3.932, 13.406], [6.425, 9.243, 6.311], [7.815, 1.216, 8.767], [9.622, 6.257, 6.229], [5.628, 2.714, 9.047], [5.153, 6.906, 11.631], [2.68, 2.64, 10.748], [1.17, 5.567, 11.979], [0.784, 2.546, 5.709], [5.471, 4.987, 5.76], [0.204, 5.222, 5.528], [9.85, 6.064, 7.847], [8.164, 6.77, 9.857], [6.809, 1.969, 9.892], [1.944, 9.916, 9.78], [6.724, 6.075, 7.821], [6.658, 6.41, 9.4], [10.301, 4.485, 9.988], [3.666, 3.854, 10.426], [0.315, 4.243, 11.508], [9.876, 7.841, 5.882], [8.093, 5.905, 5.719], [5.731, 7.511, 10.214], [2.8, 4.302, 5.648], [1.184, 4.244, 7.721], [6.408, 5.239, 13.718], [5.965, 1.035, 10.959], [1.661, 6.179, 9.463], [2.179, 2.049, 9.361], [8.184, 1.545, 12.86], [4.811, 4.061, 9.296], [5.895, 5.068, 9.885], [3.598, 0.368, 7.933], [8.024, 10.09, 8.677], [2.141, 6.464, 10.993], [6.242, 5.888, 12.244], [4.524, 2.376, 6.243], [1.084, 0.961, 6.012], [5.212, 10.276, 5.927], [9.383, 9.387, 6.123], [8.867, 8.035, 10.602], [9.607, 3.827, 12.456], [3.397, 1.514, 11.628], [1.238, 4.073, 6.109], [2.177, 0.593, 8.722], [4.113, 4.438, 7.9], [8.273, 0.532, 17.038], [6.049, 7.687, 5.912], [3.697, 6.26, 11.298], [2.629, 0.649, 5.531], [8.135, 9.46, 10.155], [4.914, 1.199, 12.215], [6.734, 9.429, 7.913], [9.28, 9.691, 7.728], [1.032, 0.646, 7.599], [7.679, 3.024, 10.778], [1.36, 3.012, 11.58], [1.894, 7.972, 11.579], [10.432, 10.447, 5.43], [4.257, 4.004, 6.343], [8.914, 7.952, 12.167], [7.089, 6.262, 14.826], [0.998, 9.146, 10.841], [0.508, 10.089, 12.035], [0.467, 5.274, 8.741], [5.327, 9.198, 13.775], [10.382, 8.29, 10.025], [4.962, 7.902, 12.87], [6.55, 6.152, 6.226], [4.755, 9.738, 23.276], [7.22, 8.319, 21.933], [2.205, 9.862, 23.389], [8.478, 3.055, 15.816], [0.93, 4.734, 17.655], [8.271, 9.731, 19.511], [7.334, 3.779, 17.32], [9.728, 9.889, 23.432], [9.056, 1.315, 23.079], [2.055, 3.107, 14.356], [-0.535, 8.144, 21.381], [1.859, 9.636, 15.395], [8.823, 4.652, 22.946], [0.455, 9.844, 19.67], [3.311, 3.771, 16.826], [6.018, 2.874, 18.894], [5.851, 2.94, 16.059], [-0.502, 4.748, 21.27], [2.316, 6.519, 23.317], [7.244, 4.467, 21.762], [4.728, 1.383, 19.162], [-0.18, 2.978, 23.226], [7.689, 6.345, 23.407], [5.976, 9.923, 21.706], [9.673, 8.548, 14.791], [2.515, 6.591, 15.808], [4.716, 4.763, 21.322], [8.785, 6.888, 15.849], [4.784, 1.263, 21.47], [1.806, 6.699, 17.722], [3.459, 8.201, 22.827], [1.149, 2.974, 21.7], [7.045, 9.682, 17.942], [1.972, 8.228, 21.413], [0.861, 9.925, 21.783], [0.287, 7.931, 17.346], [3.511, 1.015, 23.08], [9.697, 8.215, 19.208], [0.806, 6.581, 19.572], [8.882, 7.994, 22.984], [-0.371, 6.404, 23.288], [4.594, 8.32, 21.187], [2.05, 4.766, 21.472], [0.716, 3.012, 19.668], [5.037, 1.705, 24.088], [4.022, 3.132, 15.106], [8.724, 6.524, 19.542], [7.907, 2.924, 23.788], [6.185, 6.293, 21.889], [9.825, 4.945, 19.144], [7.295, 0.835, 22.358], [5.836, 6.446, 19.891], [3.579, 4.902, 22.981], [3.569, 10.131, 16.574], [5.79, 8.091, 17.666], [3.048, 0.963, 18.112], [3.626, 6.133, 18.574], [2.736, 2.979, 23.15], [-0.522, 1.21, 21.402], [3.531, 3.072, 19.526], [0.577, 1.754, 17.189], [4.808, 6.731, 23.263], [1.989, 1.11, 21.558], [0.943, 6.429, 21.718], [4.888, 4.645, 19.271], [5.59, 9.992, 19.646], [5.268, 4.258, 23.768], [3.098, 8.508, 17.887], [2.04, 2.846, 18.121], [5.433, 0.38, 17.304], [4.592, 7.914, 19.21], [6.097, 2.772, 22.848], [5.952, 5.185, 17.577], [8.414, 8.366, 17.198], [3.63, 1.152, 15.27], [4.814, 6.559, 16.152], [9.609, 1.282, 19.1], [4.491, 10.294, 12.902], [-0.214, 5.955, 14.904], [10.175, 0.745, 14.521], [0.074, 3.737, 15.577], [5.257, 2.249, 13.348], [4.655, 8.88, 15.212], [8.808, 5.337, 17.143], [4.929, 4.946, 14.341], [8.601, 3.37, 18.868], [1.808, 0.924, 13.758], [-0.209, 10.063, 16.329], [1.211, 7.543, 14.233], [8.981, 9.926, 13.143], [6.846, 9.692, 13.938], [7.11, 1.442, 15.07]]}, "notes_on_the_results": {"known_limit": "Where our DFT code holds a lanthanide's 4f shell in the core, it uses pslibrary's PAW files with an added f projector. That projector was set by agreement with VASP, so a repeat in VASP isn't wholly independent. "}, "run_times": ["melt and quench of 2 cells with the learned potential PET-MAD, 64 runs (164 atoms): 2,217 to 6,336 s each on 4 vCPUs (AMD EPYC, Intel Xeon).", "r²SCAN relaxation in our DFT code, 128 runs (164 atoms): 153 to 1,060 s each on 16 vCPUs (AMD EPYC, Intel Xeon).", "HSE06 single point in our DFT code, 4 runs (164 atoms): 430 to 1,171 s each on 16 vCPUs (AMD EPYC, Intel Xeon)."]}